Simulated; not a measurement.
{"formula": "Tl3Cr2ZrSe6", "space_group": "C2/m", "property": "orbital make-up of the electronic states", "method": {"name": "r²SCAN+rVV10, with Löwdin's projections of the states", "program": "our DFT code", "known_error": "In our tests on 61 crystals, our DFT code and VASP agreed within 0.05 eV on a centre and 1 point on a share nine times in ten, but another choice of orbitals often changes a share by 10 to 60% of itself, and typically moves a centre by 0.1 eV, or by 0.3 for an early metal's d and 0.7 for a metal's p."}, "notes": ["Our DFT code projects the states on free atoms' orbitals, made orthogonal by Löwdin's method, and our own script averages over energy, so counts and shares are approximate.", "A shell's centre is the mean energy of the middle 80% of its filled states, over all its element's atoms, and its marks are the means around their 10% and 90% points. Its count includes its share of the bonds, so a formally empty shell has one too.", "Energies are from the Fermi level, and states are counted down to −17 eV. A shell may have gaps between its marks, so its centre is a mean and needn't be a level. Weight in a distant band can pull a mark far out, and the centre too.", "Densities of states are of both spins, and are converged to about 5%, except beside narrow peaks and in dips. Those at the Fermi level are averaged over about 0.1 eV, so beside a steep edge they take in its tail.", "The rest of the states lies in shells that aren't named, such as most elements' outer s, or in no orbital, as between the atoms. Most metals' empty p shells aren't projected on, so their neighbours' counts and shares take in part of that weight.", "These states are calculated without spin–orbit coupling, which would split Se 4p and Tl 6p.", "The remaining notes are on the crystal's structure and ground state.", "Without a U, r²SCAN+rVV10 can turn an insulating sulfide or selenide with moments into a metal, as r²SCAN did GaV₄S₈ in our tests, though most such metals had no gap in HSE06 either.", "r²SCAN+rVV10 can give a metal moments that are too large, or that the real one lacks, and can choose the wrong order."], "values": {"filled_shells": {"Tl 6s": {"electrons_per_atom": 1.8, "centre_eV": -5.87, "lower_mark_eV": -7.7, "upper_mark_eV": -2.7}, "Tl 6p": {"electrons_per_atom": 1.1, "centre_eV": null, "lower_mark_eV": null, "upper_mark_eV": -0.6}, "Cr 3d": {"electrons_per_atom": 4.7, "centre_eV": -2.82, "lower_mark_eV": -5.0, "upper_mark_eV": -1.5}, "Zr 4d": {"electrons_per_atom": 2.6, "centre_eV": null, "lower_mark_eV": null, "upper_mark_eV": -2.2}, "Se 4p": {"electrons_per_atom": 4.6, "centre_eV": -3.57, "lower_mark_eV": -5.6, "upper_mark_eV": -1.8}}, "states_at_the_fermi_level_per_eV_per_atom": 0.2, "mean_states_per_eV_per_atom_in_ranges_from_the_fermi_level": {"−1.5 to 0 eV": 0.19, "−0.3 to 0 eV": 0.21, "0 to 0.3 eV": 0.3, "0 to 1.5 eV": 0.62}, "shares_at_the_fermi_level_percent": {"Tl 6p": 38, "Cr 3d": 30, "Se 4p": 12, "Zr 4d": 6, "Tl 6s": 3, "the rest": 10}, "states_at_the_fermi_level_per_eV_per_atom_of_its_element": {"Tl 6s": 0.025, "Tl 6p": 0.31, "Cr 3d": 0.36, "Zr 4d": 0.15, "Se 4p": 0.047}}, "structure": {"cell": {"a": 6.508, "b": 11.274, "c": 8.247, "beta": 105.31}, "sites": [["Tl", "2a", 0, 0, 0], ["Tl", "4g", 0, 0.3355, 0], ["Cr", "4h", 0, 0.1664, 0.5], ["Zr", "2d", 0, 0.5, 0.5], ["Se", "4i", 0.2146, 0, 0.6833], ["Se", "8j", 0.235, 0.3263, 0.6847]], "relaxed_in": "r²SCAN+rVV10", "starting_structure": "a calculated one from the Alexandria database"}, "ground_state": {"method": "r²SCAN+rVV10", "program": "our DFT code", "energy_above_hull_meV_per_atom": 18, "magnetic_order": "ferromagnetic"}, "notes_on_the_results": {"notes": ["Part of Tl 6p lies far down, among the s bands, which pull its lower mark down to −13.7 eV, and can pull its centre too, which comes out at −5.45 eV, so neither is given as a value.", "Part of Zr 4d lies far down, among the s bands, which pull its lower mark down to −10.4 eV, and can pull its centre too, which comes out at −4.08 eV, so neither is given as a value.", "Within 1.5 eV of the Fermi level the density of states, per eV and atom and averaged over about 0.1 eV, is highest (0.99) at +1.00 eV. It stays above half of that from +0.38 to +1.33 eV. Within 1.5 eV of the Fermi level it is lowest (0.010) at −0.65 eV."]}, "run_times": {"this_property": ["Our DFT code, r²SCAN+rVV10 single point with density of states (12 atoms, 245 k-points, 1,296-point k-mesh for the density of states, spin-polarised): 4.1 min on 16 vCPUs (Intel Xeon)."]}}